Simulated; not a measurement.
{"formula": "LiPb2BiO4", "space_group": "Pmmn", "property": "spin–orbit splittings at the band edges", "method": {"name": "r²SCAN with spin–orbit coupling", "program": "dft", "known_error": "In our tests on 11 semiconductors with no atom heavier than tellurium, r²SCAN's split-off energies were typically 5% under the measured ones (in Carrier and Wei, arXiv:cond-mat/0403409), while its gaps are usually too narrow, and its spin splittings have had only one test against measurement (Sakano et al., arXiv:1205.3005)."}, "notes": ["The bands, and so the gap, were made self-consistent with spin–orbit coupling, with no atom moved.", "The crystal has an inversion, which with time reversal keeps every level twofold, so no band's spins are split.", "Coordinates of k are in the reciprocal axes of the conventional cell.", "The remaining notes are on the crystal's structure and ground state.", "Without spin–orbit coupling, a wide gap in r²SCAN+rVV10 of an oxide of Bi is typically within about 10% of the measured edge of absorption."], "structure": {"origin_choice": 2, "cell": {"a": 4.288, "b": 7.246, "c": 9.704}, "sites": [["Li", "2a", 0.25, 0.25, 0.197], ["Pb", "4e", 0.25, 0.0116, 0.6675], ["Bi", "2b", 0.25, 0.75, 0.0904], ["O", "2a", 0.25, 0.25, 0.8369], ["O", "2b", 0.25, 0.75, 0.7767], ["O", "4e", 0.25, 0.5215, 0.2264]], "relaxed_in": "r²SCAN+rVV10", "starting_structure": "a calculated one from the Alexandria database"}, "values": {"r²SCAN_gap_without_the_coupling_eV": 2.16, "r²SCAN_gap_with_the_coupling_eV": 2.12, "valence_top_at": "zone-boundary point k = (0, 0, 0.5)", "conduction_bottom_at": "Γ", "valence_spin_splitting_meV": 0, "valence_spin_splitting_coefficient_α_eV_Å": 0, "conduction_spin_splitting_meV": 0, "conduction_spin_splitting_coefficient_α_eV_Å": 0}, "ground_state": {"method": "r²SCAN+rVV10", "program": "dft", "energy_above_hull_meV_per_atom": 77, "magnetic_order": "none"}, "notes_on_the_results": {"notes": ["Without the coupling, neither edge is a threefold level that lies clear of the other bands, so no split-off energy is given."]}, "run_times": {"this_property": ["r²SCAN single point, 2 runs (16 atoms): 8 s (36 k-points) and 17 s (120 k-points) on 4 vCPUs (Intel Xeon).", "r²SCAN single point with band energies (16 atoms, 36 k-points, bands at 68 k-points): 8 s on 16 vCPUs (Intel Xeon).", "r²SCAN single point with band energies, 2 runs (16 atoms, 36 k-points): 15 s (bands at 10 k-points) and 23 s (bands at 29 k-points) on 4 vCPUs (Intel Xeon).", "r²SCAN+SOC single point with band energies (16 atoms, 36 k-points, with a search for the band edges over many further k-points): 16 s on 16 vCPUs (Intel Xeon).", "Together these used 11 vCPU-minutes."]}}